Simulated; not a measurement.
{"material": "amorphous Sc₀.₇Mg₀.₃O₀.₈₂N₀.₃₅ on monolayer WS₂", "family": "amorphous insulators on monolayer channels", "design": {"channel": "WS2", "host": "Sc", "guest": "Mg", "share": 0.3, "nitrogen": 0.3}, "what": "one cell of amorphous Sc₀.₇Mg₀.₃O₀.₈₂N₀.₃₅", "formula": "Mg16Sc37N19O43", "method": "Quenched from the melt with the learned potential PET-MAD, which also gave the vibrations, and relaxed with its cell in r²SCAN (our DFT code). The gap with vibrations is from one snapshot, so its difference from the gap at rest is noisy. A gap is at Γ. It passes over one filled level for every 20 anions, and up to as many empty ones that are spread over fewer than ten atoms. Our DFT code is version 0.2.0, and VASP is version 6.6.1, in our patched build r10. PET-MAD gives forces in two ways, as the gradient of its energy and by a quicker direct prediction, which needn't agree with it. This cell was quenched with the gradient, and the glasses in the method's own check against measurements with the direct forces. The optical permittivity is from r²SCAN in VASP.", "check_against_measurements": {"summary": "This method failed its check, against 20 barriers for holes by photoemission on MoS₂ and WS₂ of one or more layers. A change of insulator was 1.31 eV off (root mean square), where 0.5 was allowed and predicting no change gives 1.28. The values were 1.0 eV off, and the worst, one each of TiO₂ and ZnO, 2.5 eV. Three changes of channel on silica were 0.95 eV off, against 0.57. Six conduction edges by internal photoemission were from 0.4 eV too low to 1.4 eV too high. These figures are from before hydrogen was tethered to the anions in the melt. The channel's gap, which the barrier for electrons subtracts, is unchecked, as are the density, the permittivity and the bonds.", "properties": {}}, "caveats": ["By our own rule, a cell is partly crystallised if its cations' strongest Bragg peak is over half a perfect crystal's. Glassy ones have 0.15 to 0.4 of it, and some lie between.", "The hybrid's gaps of these glasses can miss those of real films by about 2 eV either way. Silica's is 9.9 eV against a measured 8.9 (Afanas'ev and Stesmans, 2000)."], "quench_ps": 14.7, "partly_crystallised": false, "density_g_cm3": 3.474, "optical_permittivity_zz": 4.628, "gap_ev": {"r2scan": 2.915, "hse06": 3.697, "dielectric_dependent_pbe0": 4.166, "dielectric_dependent_pbe0_with_vibrations": 4.107}, "cations": {"Mg": {"anions_around": 4.562, "median_bond_angstrom": 2.083}, "Sc": {"anions_around": 5.378, "median_bond_angstrom": 2.124}}, "largest_force_left_ev_angstrom": 0.048, "structure_from_learned_potential": {"lattice_angstrom": [[11.312, 0.0, 0.0], [0.0, 11.312, 0.0], [0.0, 0.0, 11.312]], "sites_fractional": [["Mg", 0.0087, 0.8334, 0.9565], ["O", 0.9911, 0.0503, 0.3086], ["O", 0.8587, 0.0033, 0.9834], ["Sc", 0.9425, 0.2926, 0.0863], ["N", 0.6348, 0.4811, 0.9079], ["O", 0.9258, 0.7339, 0.3459], ["Mg", 0.0674, 0.4877, 0.1875], ["Mg", 0.0561, 0.9424, 0.7019], ["N", 0.0072, 0.3385, 0.2625], ["Sc", 0.5592, 0.1025, 0.4745], ["N", 0.5758, 0.8606, 0.9272], ["O", 0.1424, 0.2503, 0.4465], ["Sc", 0.2197, 0.2912, 0.0222], ["Sc", 0.6823, 0.4829, 0.105], ["Sc", 0.7981, 0.0399, 0.6375], ["O", 0.9895, 0.7846, 0.7052], ["O", 0.7558, 0.4009, 0.6928], ["Sc", 0.3783, 0.8061, 0.0978], ["Sc", 0.8162, 0.7496, 0.7486], ["O", 0.6715, 0.2687, 0.399], ["Sc", 0.5109, 0.6415, 0.4763], ["Mg", 0.8435, 0.0495, 0.3929], ["N", 0.5828, 0.3306, 0.1241], ["O", 0.353, 0.6859, 0.4107], ["Mg", 0.5218, 0.1795, 0.7354], ["Sc", 0.3492, 0.8772, 0.4068], ["O", 0.7673, 0.5033, 0.267], ["N", 0.6563, 0.7138, 0.3661], ["O", 0.339, 0.977, 0.0496], ["N", 0.1611, 0.053, 0.601], ["O", 0.8748, 0.2437, 0.9167], ["O", 0.4798, 0.3548, 0.7713], ["Sc", 0.6965, 0.8233, 0.5092], ["O", 0.4204, 0.005, 0.5085], ["Sc", 0.5143, 0.3482, 0.9542], ["Sc", 0.2545, 0.5628, 0.983], ["O", 0.2504, 0.6828, 0.1456], ["N", 0.2355, 0.0307, 0.3458], ["O", 0.9144, 0.9277, 0.5202], ["Sc", 0.1208, 0.1789, 0.2739], ["Mg", 0.2502, 0.0734, 0.7735], ["O", 0.945, 0.0827, 0.729], ["Sc", 0.5446, 0.8642, 0.7361], ["N", 0.4123, 0.2591, 0.5626], ["N", 0.3743, 0.6972, 0.9311], ["N", 0.4377, 0.8781, 0.2528], ["Sc", 0.5603, 0.6671, 0.9357], ["Mg", 0.7369, 0.1432, 0.0044], ["O", 0.1879, 0.2333, 0.8425], ["O", 0.875, 0.1703, 0.5165], ["Mg", 0.412, 0.3289, 0.1907], ["Sc", 0.0916, 0.9696, 0.4358], ["Sc", 0.7941, 0.3995, 0.8683], ["Sc", 0.8276, 0.3377, 0.3107], ["O", 0.4711, 0.1826, 0.3215], ["Mg", 0.3767, 0.6432, 0.7469], ["N", 0.1265, 0.9619, 0.8752], ["O", 0.5245, 0.7913, 0.5642], ["Sc", 0.5, 0.0213, 0.9612], ["Sc", 0.0632, 0.4118, 0.4259], ["Mg", 0.7516, 0.29, 0.5557], ["O", 0.0653, 0.1472, 0.0702], ["Sc", 0.7931, 0.6911, 0.2333], ["O", 0.4239, 0.4477, 0.3188], ["O", 0.9759, 0.6318, 0.1489], ["Sc", 0.988, 0.0972, 0.8996], ["O", 0.11, 0.6883, 0.9185], ["N", 0.8539, 0.7385, 0.9278], ["O", 0.6553, 0.1528, 0.6265], ["N", 0.1517, 0.5453, 0.3384], ["N", 0.6785, 0.9837, 0.4087], ["O", 0.408, 0.5333, 0.6166], ["N", 0.8121, 0.657, 0.5852], ["O", 0.6571, 0.6671, 0.0939], ["O", 0.8745, 0.4216, 0.47], ["Sc", 0.9026, 0.498, 0.6296], ["Sc", 0.9544, 0.5904, 0.9794], ["N", 0.8102, 0.2002, 0.1763], ["Sc", 0.7433, 0.8559, 0.0056], ["Sc", 0.0331, 0.1889, 0.5957], ["Sc", 0.3405, 0.3823, 0.6725], ["O", 0.039, 0.3558, 0.6486], ["O", 0.2439, 0.7434, 0.6999], ["Sc", 0.0897, 0.3862, 0.8212], ["Sc", 0.6309, 0.1887, 0.2227], ["O", 0.5895, 0.1755, 0.9038], ["O", 0.8457, 0.4499, 0.0354], ["O", 0.2213, 0.5008, 0.7863], ["O", 0.0605, 0.5894, 0.572], ["O", 0.4263, 0.0285, 0.7871], ["O", 0.0569, 0.8802, 0.1239], ["O", 0.7848, 0.8683, 0.1799], ["Sc", 0.5078, 0.3521, 0.4356], ["Mg", 0.2425, 0.8147, 0.8653], ["Sc", 0.0758, 0.7414, 0.2438], ["O", 0.9463, 0.5118, 0.8082], ["N", 0.7148, 0.89, 0.6931], ["Sc", 0.9601, 0.7455, 0.5171], ["N", 0.3526, 0.4143, 0.0313], ["Mg", 0.1677, 0.9991, 0.0543], ["O", 0.6081, 0.4845, 0.5154], ["Mg", 0.9193, 0.9991, 0.1561], ["Mg", 0.371, 0.0604, 0.2256], ["Sc", 0.2915, 0.1332, 0.4924], ["Mg", 0.7476, 0.5591, 0.437], ["N", 0.0949, 0.427, 0.0099], ["O", 0.1396, 0.801, 0.4269], ["O", 0.2751, 0.2126, 0.1738], ["O", 0.604, 0.0427, 0.1162], ["Mg", 0.2029, 0.65, 0.4885], ["Sc", 0.5917, 0.4912, 0.7105], ["O", 0.5596, 0.6654, 0.7565], ["Sc", 0.6191, 0.8913, 0.2626], ["Sc", 0.105, 0.6486, 0.7407], ["Sc", 0.3128, 0.5754, 0.2766]]}, "structure_after_r2scan": {"lattice_angstrom": [[11.237, 0.052, 0.196], [0.052, 11.103, 0.087], [0.196, 0.087, 11.523]], "sites_fractional": [["Mg", 0.0033, 0.8377, 0.9647], ["O", 0.9888, 0.0506, 0.3074], ["O", 0.8607, 0.9991, 0.9882], ["Sc", 0.9434, 0.2954, 0.085], ["N", 0.635, 0.4817, 0.9119], ["O", 0.9239, 0.7136, 0.3507], ["Mg", 0.074, 0.4897, 0.1805], ["Mg", 0.0659, 0.9425, 0.7084], ["N", 0.0079, 0.3409, 0.2581], ["Sc", 0.5556, 0.0998, 0.4779], ["N", 0.5728, 0.8585, 0.932], ["O", 0.1378, 0.2514, 0.4407], ["Sc", 0.2244, 0.2912, 0.0169], ["Sc", 0.6786, 0.4802, 0.1089], ["Sc", 0.8014, 0.0394, 0.6388], ["O", 0.9854, 0.7901, 0.6994], ["O", 0.7587, 0.3952, 0.6967], ["Sc", 0.3858, 0.8098, 0.0915], ["Sc", 0.8126, 0.7478, 0.751], ["O", 0.6688, 0.2616, 0.3991], ["Sc", 0.5111, 0.6413, 0.4831], ["Mg", 0.8367, 0.0525, 0.392], ["N", 0.5831, 0.3223, 0.1215], ["O", 0.3532, 0.6846, 0.4171], ["Mg", 0.5306, 0.1779, 0.7413], ["Sc", 0.3402, 0.878, 0.4028], ["O", 0.763, 0.4966, 0.2675], ["N", 0.6574, 0.7125, 0.3721], ["O", 0.3398, 0.9822, 0.0502], ["N", 0.1599, 0.0552, 0.5981], ["O", 0.874, 0.2445, 0.9222], ["O", 0.486, 0.3512, 0.7734], ["Sc", 0.6977, 0.8251, 0.5113], ["O", 0.4128, 0.001, 0.5027], ["Sc", 0.5165, 0.3469, 0.9549], ["Sc", 0.2551, 0.5697, 0.9835], ["O", 0.2541, 0.6859, 0.1399], ["N", 0.2318, 0.031, 0.3444], ["O", 0.8984, 0.9238, 0.5113], ["Sc", 0.1203, 0.1785, 0.2715], ["Mg", 0.2573, 0.0795, 0.7678], ["O", 0.9444, 0.0824, 0.7301], ["Sc", 0.5422, 0.8622, 0.7399], ["N", 0.4089, 0.2595, 0.5627], ["N", 0.3741, 0.6996, 0.9246], ["N", 0.4339, 0.8707, 0.2492], ["Sc", 0.5594, 0.663, 0.9348], ["Mg", 0.7354, 0.1445, 0.0114], ["O", 0.2156, 0.2477, 0.834], ["O", 0.8753, 0.1703, 0.5146], ["Mg", 0.4102, 0.3295, 0.1918], ["Sc", 0.0847, 0.9741, 0.4371], ["Sc", 0.7955, 0.401, 0.8696], ["Sc", 0.8276, 0.3315, 0.313], ["O", 0.465, 0.1835, 0.3236], ["Mg", 0.3735, 0.6442, 0.7462], ["N", 0.1277, 0.9667, 0.8756], ["O", 0.5264, 0.7886, 0.5722], ["Sc", 0.503, 0.0237, 0.9616], ["Sc", 0.0612, 0.4145, 0.4146], ["Mg", 0.7451, 0.2936, 0.5539], ["O", 0.0684, 0.1532, 0.0612], ["Sc", 0.7985, 0.6837, 0.234], ["O", 0.4261, 0.451, 0.315], ["O", 0.976, 0.6345, 0.1456], ["Sc", 0.9831, 0.0961, 0.8996], ["O", 0.1083, 0.6925, 0.9165], ["N", 0.8505, 0.7396, 0.9278], ["O", 0.654, 0.1496, 0.6232], ["N", 0.1548, 0.552, 0.3285], ["N", 0.671, 0.9827, 0.4019], ["O", 0.4178, 0.5313, 0.6244], ["N", 0.8105, 0.6532, 0.5899], ["O", 0.6484, 0.6686, 0.0981], ["O", 0.877, 0.4196, 0.4702], ["Sc", 0.9059, 0.493, 0.6315], ["Sc", 0.9532, 0.5917, 0.9777], ["N", 0.8125, 0.195, 0.1815], ["Sc", 0.7359, 0.8508, 0.0139], ["Sc", 0.0309, 0.1927, 0.5946], ["Sc", 0.3434, 0.377, 0.6837], ["O", 0.0432, 0.3547, 0.6576], ["O", 0.2433, 0.7551, 0.7038], ["Sc", 0.0956, 0.3911, 0.8212], ["Sc", 0.6297, 0.181, 0.226], ["O", 0.5963, 0.1749, 0.9039], ["O", 0.8431, 0.4514, 0.0347], ["O", 0.2246, 0.5091, 0.7842], ["O", 0.0624, 0.5897, 0.5733], ["O", 0.4315, 0.0286, 0.7887], ["O", 0.0567, 0.8828, 0.1251], ["O", 0.7858, 0.862, 0.1832], ["Sc", 0.5055, 0.3525, 0.434], ["Mg", 0.2413, 0.8175, 0.8659], ["Sc", 0.0747, 0.7398, 0.2446], ["O", 0.9465, 0.5159, 0.8078], ["N", 0.7125, 0.8901, 0.6937], ["Sc", 0.9568, 0.7439, 0.5177], ["N", 0.3546, 0.4175, 0.0311], ["Mg", 0.167, 0.0015, 0.0498], ["O", 0.6137, 0.4756, 0.5168], ["Mg", 0.9138, 0.0002, 0.1598], ["Mg", 0.3698, 0.0595, 0.2221], ["Sc", 0.2903, 0.1377, 0.4854], ["Mg", 0.7535, 0.5586, 0.4397], ["N", 0.0954, 0.4274, 0.0064], ["O", 0.1335, 0.8025, 0.4239], ["O", 0.2754, 0.212, 0.1696], ["O", 0.6055, 0.0404, 0.1134], ["Mg", 0.1969, 0.6468, 0.4797], ["Sc", 0.5947, 0.4909, 0.7083], ["O", 0.5654, 0.6654, 0.7599], ["Sc", 0.6168, 0.8777, 0.269], ["Sc", 0.1041, 0.6556, 0.7391], ["Sc", 0.3217, 0.5872, 0.2742]]}, "run_times": ["r²SCAN and HSE06 on the channel in our DFT code, 2 runs (3 to 12 atoms): 22 to 28 s each on 16 vCPUs (AMD EPYC, Intel Xeon).", "melt and quench of the film with PET-MAD, 16 runs (142 atoms): 1,561 to 2,789 s each on 4 vCPUs (AMD EPYC).", "relaxation of the sheet on the film with PET-MAD and D3, 16 runs (178 atoms): 333 to 704 s each on 4 vCPUs (AMD EPYC).", "r²SCAN+rVV10 relaxation of the stack in our DFT code, 16 runs (178 atoms): 73 to 138 s each on 16 vCPUs (AMD EPYC, Intel Xeon).", "melt, quench and vibrations of the glass with PET-MAD, on its energy's gradient, 6 runs (115 atoms): 2,660 to 3,699 s each on 4 vCPUs (AMD EPYC, Intel Xeon).", "r²SCAN relaxation of the glass in our DFT code, 6 runs (115 atoms): 99 to 549 s each on 16 vCPUs (AMD EPYC, Intel Xeon).", "levels of the glass in our DFT code, once with HSE06 and twice with dielectric-dependent PBE0, 6 runs (115 atoms): 257 to 575 s each on 16 vCPUs (AMD EPYC, Intel Xeon)."]}